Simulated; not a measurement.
{"formula": "RhPd3Cu12", "space_group": "P4/mmm", "property": "optical response and colour of a metal", "method": {"name": "r²SCAN", "program": "dft", "known_error": "In our tests on 21 metals, its reflectance near 633 nm missed the measured one by 4 percentage points in the median, but by 19 to 28 in copper, TiN and AuAl₂, and in an earlier test by 38 in VN."}, "notes": ["The spectrum is that of independent particles, without local fields or spin–orbit coupling. The free electrons' damping isn't calculated, but taken as 0.1 eV. The transitions between bands are smeared by 0.1 eV, and their lifetimes, which would smooth peaks and dips, are left out.", "A reflectance is a flat surface's at normal incidence, and the colour is that of its mirror reflection in daylight. They and ε are means over polarisations. The film is free-standing and has that mean ε, and the sunlight is AM1.5G. The sphere is far smaller than the wavelength, and a value for a range is a mean over photon energy.", "r²SCAN puts the filled d bands of Cu too high, so any transitions from them begin too low, in a true metal by some tenths of an eV.", "The lowest plasmon is taken as the first energy at which ε₁ rises through zero with an ε₂ under 2, or under 5 if that zero is sharp."], "structure": {"cell": {"a": 3.66, "c": 14.719}, "sites": [["Rh", "1a", 0, 0, 0], ["Pd", "1b", 0, 0, 0.5], ["Pd", "2g", 0, 0, 0.2495], ["Cu", "1c", 0.5, 0.5, 0], ["Cu", "1d", 0.5, 0.5, 0.5], ["Cu", "2h", 0.5, 0.5, 0.2493], ["Cu", "4i", 0, 0.5, 0.1237], ["Cu", "4i", 0, 0.5, 0.3746]], "relaxed_in": "r²SCAN", "starting_structure": "a calculated one from the Alexandria database"}, "values": {"unscreened_plasma_energy_of_free_electrons_eV": 5.85, "least_unscreened_plasma_energy_over_polarisations_eV": 5.68, "polarisation_of_plasmon_and_onset": "none, as they are those of the mean ε", "lowest_plasmon_eV": null, "interband_onset_eV": null, "reflectance_percent": {"450 nm": 55, "550 nm": 61, "633 nm": 64, "650 nm": 65}, "permittivity_at_633_nm": {"ε1": -9.7, "ε2": 18}, "interband_ε2": {"0.5 eV": 42, "0.75 eV": 25, "1 eV": 23, "1.25 eV": 23, "1.5 eV": 23, "2 eV": 17, "3 eV": 11, "5 eV": 5.8}, "plasmonic_quality_−ε1/ε2_at_633_nm": 0.53, "colour_CIELAB": {"L*": 83, "a*": 0, "b*": 6, "C*": 6}, "sunlight_absorbed_by_an_opaque_piece_percent": 33, "daylight_through_a_10_nm_film_percent": 27, "width_of_hyperbolic_range_eV": 0.0, "absorption_of_a_small_sphere_in_water_um2_per_um3": {"400 to 700 nm": 19, "700 to 1350 nm": 5.0}, "mean_interband_ε2_from_800_to_2500_nm": 25}, "ground_state": {"method": "r²SCAN", "program": "dft", "energy_above_hull_meV_per_atom": 15, "magnetic_order": "none"}, "notes_on_the_results": {"notes": ["The free electrons' plasma energy is 5.85 eV (5.9 across c and 5.7 along c). The mean ε₁ first rises through zero at 7.85 eV, but with an ε₂ of 2.7 that is too damped to count as a plasmon. With such a loss a zero counts only if its width is under a fifth of its energy, and this one's width is 6.73 eV. The mean ε has no plasmon up to 24 eV.", "The mean ε₂ of the transitions between bands is already over 1 at 0.3 eV, the lowest energy that is looked at, so no onset is given.", "The absorption of a small sphere of it in water has no strong, clear peak between 0.5 and 5 eV, but rises to 76 μm² per μm³ by 5 eV. The sphere's plasmon needs ε₁ near −3.5 and a small ε₂."]}, "run_times": {"this_property": ["r²SCAN single point with independent-particle optics (16 atoms, 288 k-points, 235 bands, k·p interpolation between the k-points): 4.4 min on 4 vCPUs (Intel Xeon)."]}}